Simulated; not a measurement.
{"formula": "W3Mo3Al2", "space_group": "R32", "property": "orbital make-up of the electronic states", "method": {"name": "r²SCAN, with Löwdin's projections of the states", "program": "our DFT code", "known_error": "In our tests on 61 crystals, our DFT code and VASP agreed within 0.05 eV on a centre and 1 point on a share nine times in ten, but another choice of orbitals often changes a share by 10 to 60% of itself, and typically moves a centre by 0.1 eV, or by 0.3 for an early metal's d and 0.7 for a metal's p."}, "notes": ["Our DFT code projects the states on free atoms' orbitals, made orthogonal by Löwdin's method, and our own script averages over energy, so counts and shares are approximate.", "A shell's centre is the mean energy of the middle 80% of its filled states, over all its element's atoms, and its marks are the means around their 10% and 90% points. Its count includes its share of the bonds, so a formally empty shell has one too.", "Energies are from the Fermi level, and states are counted down to −17 eV. A shell may have gaps between its marks, so its centre is a mean and needn't be a level. Weight in a distant band can pull a mark far out, and the centre too.", "Densities of states are of both spins, and are converged to about 5%, except beside narrow peaks and in dips. Those at the Fermi level are averaged over about 0.1 eV, so beside a steep edge they take in its tail.", "The rest of the states lies in shells that aren't named, such as most elements' outer s, or in no orbital, as between the atoms. Most metals' empty p shells aren't projected on, so their neighbours' counts and shares take in part of that weight.", "These states are calculated without spin–orbit coupling, which would split W 5d."], "values": {"filled_shells": {"W 5d": {"electrons_per_atom": 5.0, "centre_eV": -2.87, "lower_mark_eV": -5.2, "upper_mark_eV": -1.0}, "Mo 4d": {"electrons_per_atom": 5.3, "centre_eV": -2.8, "lower_mark_eV": -5.2, "upper_mark_eV": -1.0}, "Al 3p": {"electrons_per_atom": 2.3, "centre_eV": -3.54, "lower_mark_eV": -6.0, "upper_mark_eV": -1.3}}, "states_at_the_fermi_level_per_eV_per_atom": 0.44, "mean_states_per_eV_per_atom_in_ranges_from_the_fermi_level": {"−1.5 to 0 eV": 0.68, "−0.3 to 0 eV": 0.37, "0 to 0.3 eV": 0.49, "0 to 1.5 eV": 0.5}, "shares_at_the_fermi_level_percent": {"Mo 4d": 47, "W 5d": 36, "Al 3p": 10, "the rest": 6}, "states_at_the_fermi_level_per_eV_per_atom_of_its_element": {"W 5d": 0.43, "Mo 4d": 0.56, "Al 3p": 0.18}}, "structure": {"cell": {"a": 7.014, "c": 8.587}, "sites": [["W", "9d", 0.2483, 0, 0], ["Mo", "9e", 0.7485, 0, 0.5], ["Al", "6c", 0, 0, 0.2518]], "relaxed_in": "r²SCAN", "starting_structure": "a calculated one from the Open Quantum Materials Database"}, "ground_state": {"method": "r²SCAN", "program": "our DFT code", "energy_above_hull_meV_per_atom": 14, "magnetic_order": "none"}, "notes_on_the_results": {"notes": ["Within 1.5 eV of the Fermi level the density of states, per eV and atom and averaged over about 0.1 eV, is highest (1.66) at −1.15 eV. It stays above half of that from −1.93 to −0.93 eV, which reaches beyond those 1.5 eV. Within 1.5 eV of the Fermi level it is lowest (0.22) at −0.60 eV."]}, "run_times": {"this_property": ["Our DFT code, r²SCAN single point with density of states (8 atoms, 7×7×7 k-mesh, 13×13×13 k-mesh for the density of states): 25 s on 16 vCPUs (AMD EPYC)."]}}